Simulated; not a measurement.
{"formula": "Mn2GaAl", "space_group": "P4/mmm", "property": "optical response and colour of a metal", "method": {"name": "r²SCAN", "program": "dft", "known_error": "In our tests on 21 metals, its reflectance near 633 nm missed the measured one by 4 percentage points in the median, but by 19 to 28 in copper, TiN and AuAl₂, and in an earlier test by 38 in VN."}, "notes": ["The spectrum is that of independent particles, without local fields or spin–orbit coupling. The free electrons' damping isn't calculated, but taken as 0.1 eV. The transitions between bands are smeared by 0.1 eV, and their lifetimes, which would smooth peaks and dips, are left out.", "A reflectance is a flat surface's at normal incidence, and the colour is that of its mirror reflection in daylight. They and ε are means over polarisations. The film is free-standing and has that mean ε, and the sunlight is AM1.5G. The sphere is far smaller than the wavelength, and a value for a range is a mean over photon energy. The dip is the lowest clear local minimum from 390 to 750 nm, and its place is only rough.", "These are the figures of the magnetic order that is given, and can change much with that order. The plasma energy and colour can be far off if the moments are false.", "The lowest plasmon is taken as the first energy at which ε₁ rises through zero with an ε₂ under 2, or under 5 if that zero is sharp. The strongest peak of energy loss can lie far higher. Over 8 eV ε₁ often grazes zero, so the plasmon can be many eV wide, and another zero could have counted. Its energy hasn't been tested against measurement.", "The remaining notes are on the crystal's structure and ground state.", "r²SCAN can give a metal moments that are too large, or that the real one lacks, and can choose the wrong order.", "r²SCAN's large moments on Mn made several metals' volumes over 5% too large in our tests."], "caution": "The crystal's structure or ground state is in some doubt; see the notes after the results.", "values": {"unscreened_plasma_energy_of_free_electrons_eV": 3.75, "least_unscreened_plasma_energy_over_polarisations_eV": 3.02, "polarisation_of_plasmon_and_onset": "along c", "lowest_plasmon_eV": 16.76, "interband_onset_eV": null, "reflectance_percent": {"450 nm": 45, "550 nm": 46, "633 nm": 50, "650 nm": 51}, "permittivity_at_633_nm": {"ε1": 1.9, "ε2": 17}, "dip_in_reflectance": {"wavelength_nm": 410, "reflectance_percent": 45}, "interband_ε2": {"0.5 eV": 51, "0.75 eV": 45, "1 eV": 38, "1.25 eV": 29, "1.5 eV": 21, "2 eV": 16, "3 eV": 15, "5 eV": 8.9}, "colour_CIELAB": {"L*": 74, "a*": 2, "b*": 1, "C*": 2}, "sunlight_absorbed_by_an_opaque_piece_percent": 45, "daylight_through_a_10_nm_film_percent": 28, "width_of_hyperbolic_range_eV": 0.0, "absorption_of_a_small_sphere_in_water_um2_per_um3": {"400 to 700 nm": 14, "700 to 1350 nm": 5.2}, "mean_interband_ε2_from_800_to_2500_nm": 36}, "structure": {"cell": {"a": 3.915, "c": 3.646}, "sites": [["Mn", "2e", 0, 0.5, 0.5], ["Ga", "1a", 0, 0, 0], ["Al", "1c", 0.5, 0.5, 0]], "relaxed_in": "r²SCAN", "starting_structure": "a calculated one from the Alexandria database"}, "ground_state": {"method": "r²SCAN", "program": "dft", "energy_above_hull_meV_per_atom": 0, "magnetic_order": "antiferromagnetic"}, "notes_on_the_results": {"notes": ["The free electrons' plasma energy is 3.75 eV (3.0 across c and 4.9 along c). The plasmon is given for light polarised along c, where the crystal conducts best. That polarisation's ε₁ first rises through zero at 2.09 eV, but with an ε₂ of 11 that is too damped to count as a plasmon. The lowest zero that is sharp, or has little loss, is the plasmon at 16.76 eV.", "For light polarised along c, the ε₂ of the transitions between bands is already over 1 at 0.3 eV, the lowest energy that is looked at, so no onset is given. A clear window, in which it stays under 1 just above the plasmon, is looked for only where the plasmon lies under 5 eV.", "At 633 nm, by axis, ε is 4.3 + 19i across c and −2.9 + 11i along c.", "The absorption of a small sphere of it in water has no strong, clear peak between 0.5 and 5 eV, but rises to 57 μm² per μm³ by 5 eV. The sphere's plasmon needs ε₁ near −3.5 and a small ε₂.", "From 0.61 eV to 2.08 eV, ε₁ is negative for one polarisation and positive for another, and that is the widest of several such stretches. But to count as hyperbolic it has to be larger in size than ε₂ in both, and no such range is 0.05 eV wide. Within that stretch it comes nearest at 0.92 eV, where ε is 11 + 33i across c and −31 + 57i along c.", "The remaining notes are on the crystal's structure and ground state.", "Against the structure on which the magnetic orders were first compared, the lowest one's relaxation strains the crystal by up to 2.9%."]}, "run_times": {"this_property": ["r²SCAN single point with independent-particle optics (8 atoms, 810 k-points, 56 empty bands, spin-polarised): 32 min on 4 vCPUs (AMD EPYC)."]}}